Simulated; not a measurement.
{"step": "CH2OH* → CH2* + OH*", "face": "CsCl-type RuSi(110)", "about": "Part of a network of reactions for the thermal atomic layer deposition of RuSi on itself. The slab was cut from the crystal at rev-vdW-DF2's lattice (a = 2.931 Å), and is 6.3 Å thick, with its lowest 50% of atoms held and Ru and Si outermost. In rev-vdW-DF2 it had the lowest surface energy of 8 endings of 5 low-index faces that aren't polar, each in its smallest cell, at chemical potentials midway between those of the film's equilibria with its two neighbouring solids. In rev-vdW-DF2's tests of this slab with Cl, CO and an adatom, a finer k-mesh than the energies' moved an energy of adsorption by up to 0.03 eV (1.5%), a wider cell (where the site was the same) by 0.02 eV (1.1%), and more held layers by 0.04 eV (2.2%), where the percentages are of those energies' mean size. The film is taken to be this form of the crystal, though it may grow in another, or be amorphous.", "method": "Plane-wave PAW DFT in our DFT code. rev-vdW-DF2 made the structures and vibrations, from starts that learned potentials proposed, and r²SCAN+rVV10, optB88-vdW and RPBE are single points on those structures. optB88-vdW is close kin to rev-vdW-DF2, so their agreement shows little, and RPBE has no dispersion, so it binds large fragments too weakly. A star marks what is adsorbed. Each fragment is alone in its cell on a clean face, where a film that grows is crowded and rough. Energies are electronic, with no zero-point energy unless they say so. The slab is Ru32Si32, with its lowest 32 atoms held, in a cell of 0.97 nm² by 22.5 Å, with a dipole correction. Its k-mesh is 2×2 shifted for structures and 3×3 for energies, which are extrapolated from a Gaussian smearing of 0.2 eV. Each energy had a search for lower electronic states. rev-vdW-DF2's also tested for a magnet, and the other methods have spin only where it found one. Wavenumbers are with the slab held still, so by the reduced mass the stretch of a bond to one of its atoms is too low, by up to about half where that atom is much the lighter. Reactants and products are each at their lowest found, and apart, from runs that aren't among those timed here. Atoms count as bonded within 1.22 times the sum of their covalent radii plus 0.1 Å, and hollows of different stacking aren't told apart.", "search": "The learned potential PET-MAD began 18 scans and 40 guesses with the bonds half made, and refined the lowest, which it also tried at 24 other places. Another learned potential climbed from 32 copies of the lowest tops. DFT tried 1 of the lowest paths, and a lower one may exist. Moves between sites and conformers are taken to be faster than the step. One calculator jumped between all these structures, which is the likely cause of any warning on its trajectory's energy.", "known_errors": ["Against 15 barriers of small molecules on Ru, Rh, Ir and NiAl, derived from measurements (three are those of functionals that match molecular beams, one of them RPBE), the mean absolute error was 0.41 eV (46% of the mean size) in rev-vdW-DF2, 0.50 (55%) in r²SCAN+rVV10, 0.35 (39%) in optB88-vdW and 0.16 (18%) in RPBE. On average rev-vdW-DF2 put the 7 from the gas 0.56 eV (77%) too low, the 5 splittings on the surface 0.29 eV (31%) too low and the 3 recombinations 0.28 eV (22%) too high. In rev-vdW-DF2, 29 differences between them of over 0.2 eV (0.87 on average) were 58% off, and 86% had the right sign. So rev-vdW-DF2 missed our pass mark (0.2 eV and 25%, with differences under 50% off and 85% right in sign). RPBE met it. Trends between faces are barely tested. No measured case had a halogen, a precursor or a large ligand, or was on Mo or a silicide.", "A random 162 steps were searched again on PET-MAD alone, about three times as hard and from another seed. In rev-vdW-DF2 its top was over 0.1 eV lower (about 14% of a typical barrier) in 24, and that much higher in 11. Only 10 of the lower ones were converged saddles that lead to the products, and those were at most 0.5 eV lower.", "As a test of the program alone, VASP made r²SCAN+rVV10 single points on the same structures for 1099 steps of smaller fragments without spin. Its barriers differed from our DFT code's by a mean 0.004 eV (0.6% of their mean size), and by at most 0.03."], "outcome": "The top is a saddle that was converged on DFT's forces, with a negative curvature along its mode. DFT relaxations from its two sides gave the structures before and after it. Those could stop at 0.05 eV/Å, so either may be a shelf and no true minimum.", "top_above_the_reactants_eV": {"rev-vdW-DF2": 0.37, "r²SCAN+rVV10": 0.46, "optB88-vdW": 0.25, "RPBE": 0.34, "range": "0.21 eV, 59% of their mean size (0.21 eV without RPBE)"}, "reaction_energy_eV": {"rev-vdW-DF2": -0.46, "r²SCAN+rVV10": -0.52, "optB88-vdW": -0.58, "RPBE": -0.42, "range": "0.16 eV, 32% of their mean size (0.12 eV without RPBE)", "signs": "agree"}, "rates": {"about": "By transition-state theory, at kT/h over the highest in free energy of the top and the two sides, with no tunnelling, diffusion or count of equivalent paths. Where two fragments meet, a constant is per site, and is to be multiplied by both coverages. The adsorbate's atoms vibrate harmonically on a rigid slab, with imaginary modes and those under 50 cm⁻¹ raised to that, which understates the entropy of what is loosely bound.", "°C": [200, 300, 400], "forward": {"rev-vdW-DF2_zero_point_change_to_the_top_eV": -0.08, "rev-vdW-DF2_prefactor_over_the_top_at_300_°C_per_s": "5.9e+12", "log10_rate_constant_per_s": {"rev-vdW-DF2": [9.6, 10.2, 10.6], "r²SCAN+rVV10": [8.6, 9.4, 9.9], "optB88-vdW": [10.9, 11.3, 11.5], "RPBE": [9.9, 10.5, 10.9], "range": [2.3, 1.9, 1.6], "range_without_RPBE": [2.3, 1.9, 1.6]}}, "backward": {"rev-vdW-DF2_zero_point_change_to_the_top_eV": 0.05, "rev-vdW-DF2_prefactor_over_the_top_at_300_°C_per_s": "4.0e+12", "log10_rate_constant_per_s": {"rev-vdW-DF2": [3.2, 4.8, 6.0], "r²SCAN+rVV10": [1.5, 3.5, 4.8], "optB88-vdW": [3.1, 4.8, 6.0], "RPBE": [4.0, 5.5, 6.5], "range": [2.5, 2.0, 1.7], "range_without_RPBE": [1.7, 1.3, 1.2]}}}, "in_rev-vdW-DF2": {"apart": {"CH2OH*": "C to 1 Ru; O to 1 Ru", "CH2*": "C to 2 Ru and 1 Si; H to 1 Ru", "OH*": "O to 1 Si"}, "along_the_path": {"before": {"eV_against_the_top_on_the_structures_mesh": -0.31, "parting_C1–O4_Å": 1.52, "bonded": "C to 1 Ru; O to 1 Si"}, "top": {"eV_against_the_top_on_the_structures_mesh": 0.0, "parting_C1–O4_Å": 2.02, "bonded": "C to 1 Ru; O to 1 Si"}, "after": {"eV_against_the_top_on_the_structures_mesh": -0.23, "parting_C1–O4_Å": 2.81, "bonded": "C to 1 Ru; O to 1 Si"}}, "at_the_top": {"bonds_to_the_slab_Å": {"C1–Ru(s)": [2.0], "O4–Si(s)": [1.76]}, "own_bonds_Å": {"C1–H2": 1.09, "C1–H3": 1.1, "O4–H5": 0.98}, "bader_charge_e": -0.69, "bader_charges_e": {"C1": -0.11, "H2": 0.06, "H3": 0.04, "O4": -1.25, "H5": 0.56}, "work_function_eV": {"clean": 5.14, "with_it": 4.56}, "d_band_centre_of_the_bonded_atoms_when_clean_eV": -1.33, "largest_move_of_a_slab_atom_Å": 0.5, "wavenumbers_cm-1": "289i 125 157 176 440 511 555 685 775 837 1022 1354 2991 3080 3605", "structure_Å": "C1 0.00 0.00 1.98; H2 0.09 -0.90 2.60; H3 0.11 0.92 2.57; O4 -2.00 -0.08 2.25; H5 -2.40 0.69 2.71; Ru(s) 0.28 -0.08 0.00; Si(s) -2.25 -0.07 0.50"}}, "run_times": ["a search for a fragment's poses with the learned potential PET-MAD (69 atoms): 148 s on 16 vCPUs (AMD EPYC).", "a search for a step's saddles with the learned potential PET-MAD (69 atoms): 747 s on 16 vCPUs (AMD EPYC).", "rev-vdW-DF2 search for a saddle and its ends in our DFT code, with the learned potential PET-MAD choosing the steps (69 atoms): 325 s on 16 vCPUs (AMD EPYC).", "rev-vdW-DF2 relaxation of a slab in our DFT code (64 atoms): 22 s on 16 vCPUs (AMD EPYC).", "rev-vdW-DF2 single point on a slab in our DFT code, with a search for lower electronic states, 3 runs (64 to 69 atoms): 13 to 177 s each on 16 vCPUs (AMD EPYC).", "r²SCAN+rVV10 single point on a slab in our DFT code, with a search for lower electronic states, 2 runs (64 to 69 atoms): 57 to 158 s each on 16 vCPUs (AMD EPYC).", "optB88-vdW single point on a slab in our DFT code, with a search for lower electronic states, 2 runs (64 to 69 atoms): 25 to 48 s each on 16 vCPUs (AMD EPYC).", "RPBE single point on a slab in our DFT code, with a search for lower electronic states, 2 runs (64 to 69 atoms): 15 to 31 s each on 16 vCPUs (AMD EPYC, Intel Xeon).", "searches for saddles and their ends with a learned potential, and not DFT (69 atoms): 18 s on one shared H100.", "rev-vdW-DF2 force constants of an adsorbate by finite differences in our DFT code (69 atoms): 396 s on 16 vCPUs (AMD EPYC)."]}